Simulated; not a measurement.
{"formula": "HfZrNb2Ge2", "space_group": "I4mm", "property": "optical response and colour of a metal", "method": {"name": "r²SCAN", "program": "dft", "known_error": "In our tests on 21 metals, its reflectance near 633 nm missed the measured one by 4 percentage points in the median, but by 19 to 28 in copper, TiN and AuAl₂, and in an earlier test by 38 in VN."}, "notes": ["The spectrum is that of independent particles, without local fields or spin–orbit coupling. The free electrons' damping isn't calculated, but taken as 0.1 eV. The transitions between bands are smeared by 0.1 eV, and their lifetimes, which would smooth peaks and dips, are left out.", "A reflectance is a flat surface's at normal incidence, and the colour is that of its mirror reflection in daylight. They and ε are means over polarisations. The film is free-standing and has that mean ε, and the sunlight is AM1.5G. The sphere is far smaller than the wavelength, and a value for a range is a mean over photon energy.", "The lowest plasmon is taken as the first energy at which ε₁ rises through zero with an ε₂ under 2, or under 5 if that zero is sharp. The strongest peak of energy loss can lie far higher. Over 8 eV ε₁ often grazes zero, so the plasmon can be many eV wide, and another zero could have counted. Its energy hasn't been tested against measurement."], "structure": {"cell": {"a": 3.856, "c": 14.871}, "sites": [["Hf", "2a", 0, 0, 0], ["Zr", "2a", 0, 0, 0.3538], ["Nb", "4b", 0, 0.5, 0.1762], ["Ge", "2a", 0, 0, 0.541], ["Ge", "2a", 0, 0, 0.8123]], "relaxed_in": "r²SCAN", "starting_structure": "a calculated one from the Open Quantum Materials Database"}, "values": {"unscreened_plasma_energy_of_free_electrons_eV": 4.48, "least_unscreened_plasma_energy_over_polarisations_eV": 3.71, "polarisation_of_plasmon_and_onset": "across c", "lowest_plasmon_eV": 18.55, "interband_onset_eV": null, "reflectance_percent": {"450 nm": 51, "550 nm": 56, "633 nm": 55, "650 nm": 54}, "permittivity_at_633_nm": {"ε1": 4.1, "ε2": 25}, "interband_ε2": {"0.5 eV": 37, "0.75 eV": 36, "1 eV": 35, "1.25 eV": 28, "1.5 eV": 26, "2 eV": 25, "3 eV": 16, "5 eV": 9.9}, "colour_CIELAB": {"L*": 79, "a*": -1, "b*": 5, "C*": 5}, "sunlight_absorbed_by_an_opaque_piece_percent": 43, "daylight_through_a_10_nm_film_percent": 20, "width_of_hyperbolic_range_eV": 0.0, "absorption_of_a_small_sphere_in_water_um2_per_um3": {"400 to 700 nm": 13, "700 to 1350 nm": 4.8}, "mean_interband_ε2_from_800_to_2500_nm": 32}, "ground_state": {"method": "r²SCAN", "program": "dft", "energy_above_hull_meV_per_atom": 5, "magnetic_order": "none"}, "notes_on_the_results": {"notes": ["The free electrons' plasma energy is 4.48 eV (4.8 across c and 3.7 along c). The plasmon is given for light polarised across c, where the crystal conducts best. That polarisation's ε₁ first rises through zero at 1.40 eV, but with an ε₂ of 25 that is too damped to count as a plasmon. The lowest zero that is sharp, or has little loss, is the plasmon at 18.55 eV.", "For light polarised across c, the ε₂ of the transitions between bands is already over 1 at 0.3 eV, the lowest energy that is looked at, so no onset is given. A clear window, in which it stays under 1 just above the plasmon, is looked for only where the plasmon lies under 5 eV.", "The absorption of a small sphere of it in water has no strong, clear peak between 0.5 and 5 eV, but rises to 47 μm² per μm³ by 5 eV. The sphere's plasmon needs ε₁ near −3.5 and a small ε₂.", "From 5.82 eV to 7.28 eV, ε₁ is negative for one polarisation and positive for another, and that is the widest of several such stretches. But to count as hyperbolic it has to be larger in size than ε₂ in both, and no such range is 0.05 eV wide. Within that stretch it comes nearest at 6.15 eV, where ε is −1.9 + 9.2i across c and 1.4 + 6.4i along c."]}, "run_times": {"this_property": ["r²SCAN single point with independent-particle optics (6 atoms, 512 k-points, 100 bands, k·p interpolation between the k-points): 60 s on 4 vCPUs (AMD EPYC)."]}}